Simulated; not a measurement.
{"property": "capture of carriers at a defect's level", "host": "wurtzite AlN", "formula": "AlN", "space_group": "P6_3mc", "defect": "Zn on a site of Al next to Zn on a site of Al", "symbol": "Zn_Al–Zn_Al", "level": "(+1/0)", "series": ["Capture at the levels of Zn_Al–Zn_Al in wurtzite AlN", "Capture at the (+1/0) level of Zn_Al in wurtzite AlN, alone and with a neighbouring defect"], "method": "Every value is calculated by DFT, and not measured, in our plane-wave PAW DFT code. Each is under its method's name: the screened hybrid HSE06; DD-r²SCAN, which is r²SCAN with a share of 1/ε∞ = 0.236 of unscreened exact exchange; the middle-range hybrid HISS; or plain r²SCAN, whose gap is too narrow. The cell has 160 sites, on r²SCAN's lattice, with one mean-value k-point and smooth cutoffs centred on 480 eV (HSE06 and HISS) and 510 eV (DD-r²SCAN and r²SCAN). Each charge's start came from a search of many sites, shapes and spins in r²SCAN and HSE06, on an earlier build. HSE06 relaxed those starts. To find two states that a downhill path joins, one charge's structure is then given the other charge and relaxed. Each method relaxed both states at those spins, and followed each along the line through the minima, with closed shells kept unpolarised. Lower electronic states were searched for at both minima's structures, and not at the other points. The points take a looser SCF tolerance than the default, which moved a test's energy by under 0.2 meV. Where the carrier leaves its orbital on the defect, the difference of the two curves is extended as a straight line. Levels have Kumagai and Oba's correction (Phys. Rev. B 89, 195205), and count from that method's own band edges. The ions beyond the cell are added, as a second vibration that a point charge displaces, to the relaxation energies, Huang–Rhys factors, light, barriers and cross-sections. Cross-sections follow Alkauskas, Yan and Van de Walle (Phys. Rev. B 90, 075202), on each method's anharmonic curves. All take HSE06's electron–phonon coupling with the bands within 26 meV of the edge, uncorrected for the cell's charge, and a point charge's Sommerfeld factor at HSE06's harmonic mean mass. That analysis is by our own code. There is no spin–orbit coupling, dispersion term, vibrational entropy or narrowing of the gap by vibrations.", "lab_check": {"result": "This kind missed most of the marks that were set before it was compared with measurements. Only its levels passed. The figures are HSE06's, mostly for Si, Ge and GaN, and no gate oxide or silicon nitride was checked.", "levels": "Passed in HSE06 and DD-r²SCAN, and missed in the other two. 55 of 57 were found, and missed by 0.13 eV on average (10% of the gap), and by up to 0.67. DD-r²SCAN's missed by 0.13, HISS's by 0.18 and r²SCAN's by 0.28. Differences within a host missed by 0.14 eV, which is 90% of their mean size, though those over 0.2 eV had the right sign in 93% of pairs. The only three in oxides (Ga₂O₃ and ZnO) were all about 0.4 eV too shallow (34 to 71% of their depth). HSE06's gaps of GaN and AlN are 8% too narrow, and the other hybrids' 5 to 16% too wide. Oxides' gaps may be further off.", "relaxation_energies": "Missed. 20 were too large by 0.17 eV on average (53% of the measured mean), as an offset and not a factor, and the other hybrids' were larger still. In GaN about 0.07 eV of that comes from how the measured ones are defined. Changes within a host were good to 28%, and those over 0.1 eV had the right sign in 96% of pairs. Ten phonon energies were 37% too low, largely as they leave out the ions beyond the cell.", "light": "Missed. All 16 energies were too low, by 0.45 eV on average (17%; DD-r²SCAN's missed by 12% and HISS's by 11%) and by up to 1.3 in ZnO, though changes over 0.2 eV within a host all had the right sign. Ten widths in GaN were within 11% on average, but their order was unreliable.", "cross_sections": "Missed badly. 30 of 44 got a value. The 16 that release under three times their relaxation energy were off by a median factor of 10, and by up to 10⁵. The other 14 were off by a median factor of about 6,000, and by up to 10¹⁰ or more, nearly all too low, as were all 7 at attractive centres.", "barriers": "Missed. The cross-sections' own had a value for only 11, which missed by 0.02 eV on average, or as much as their size. Of the 16 classical barriers on the curves, 8 were under 0.1 eV, and the rest were 0.12 to 2.3 eV. So a high barrier or a small cross-section here doesn't show that the real capture is slow."}, "known_error": "A random sample, of 69 levels of 25 defects, was repeated in HSE06 in a cell about twice as large, at one k-point. In gaps over 2 eV the levels moved by 0.3% of the gap on average, the relaxation energies by 1.5% of their mean and the barriers by 5% of theirs. In narrower gaps those were 1.3%, 7% and 27%, the last mostly in a few cases. Cross-sections typically moved under twofold, but at worst by over 10⁵ (in Ge). By the later, fuller set of those repeats, about one in nine distances between the minima, and one in seven Huang–Rhys factors, moved by 10% or more. Searching 26 crossings in all coordinates changed their barriers by about 20% of their mean, and lowered 5 by over 0.1 eV. In a small cell, VASP's HSE06 repeated 172 sums of the two relaxation energies to 0.3% of their mean in the wider gaps, and to 0.5% in the narrower. In one more it ended in another electronic state, and was 55% higher. A barrier that rests on an extended curve is rough. Searching 61 defects again, with three times the random moves, found a lower state at 7 of their 183 stable charges (4%).", "definitions": "Q is the mass-weighted distance along the straight line from the higher charge's minimum (x = 0) to the lower's (x = 1). A charge's relaxation energy is its energy at the other's structure above its own minimum. Its phonon energy is from the cell's curvature along Q about that minimum, and its Huang–Rhys factor counts the phonons in its relaxation. A barrier on the curves is the least classical energy at which the two states meet, with the carrier at its band's edge. Tunnelling or a crossing off the line can make a real activation energy far lower, and a repulsive centre's field adds to it. Marcus's is (released − λ)²/4λ, for the mean relaxation energy λ, where the two are within twofold. A capture is inverted if it releases more than the final charge's relaxation energy. Light's energies are vertical ones, between the level and that band's edge. They're given where they lie in the gap and both charges keep the carrier on the defect, and don't show that it glows. A width is at half height, for a Gaussian. It takes one vibration along the line for all those in the cell, and so is narrower than they would give wherever soft and stiff ones both take part. A cross-section is for direct capture by many phonons alone, into one final structure, and is the coefficient over √(3kT/m), with the density-of-states mass. It leaves out capture through excited or hydrogen-like states, other vibrations, Auger capture and light, so a real one can be far larger. The carrier is taken to be in its band, though many oxides trap holes by themselves. A host's atom between the sites, with an empty site beside it, has sometimes just swung aside by about 1 Å, with its bonds whole. A small v is a vacancy.", "notes_with_values_in_HSE06_unless_they_name_another_method": ["Some of these results are doubtful; see the notes after them."], "band_gap_eV": {"HSE06": 5.59, "DD-r²SCAN": 6.65, "HISS": 6.62, "r²SCAN": 4.91}, "level_above_valence_band_eV": {"HSE06": 0.29, "DD-r²SCAN": 0.73, "HISS": 0.57, "r²SCAN": -0.06}, "distance_between_the_minima_u½Å": {"HSE06": 1.56, "DD-r²SCAN": 1.84, "HISS": 2.14, "r²SCAN": 0.96}, "longest_move_of_an_atom_Å": {"HSE06": 0.16, "DD-r²SCAN": 0.2, "HISS": 0.23, "r²SCAN": 0.07}, "part_of_each_relaxation_energy_from_ions_beyond_the_cell_eV": 0.2, "states": [{"charge": 1, "net_spin_μB": 3, "structure_in_HSE06": "One Zn lies on a 4-fold site of Al, with 4 N at 1.92 to 2.17 Å. One Zn lies on a 4-fold site of Al, with 4 N at 1.92 to 2.17 Å. Those two atoms are 3.14 Å apart.", "relaxation_energy_eV": {"HSE06": 0.52, "DD-r²SCAN": 0.62, "HISS": 0.71, "r²SCAN": 0.3}, "phonon_energy_meV": {"HSE06": 34, "DD-r²SCAN": 33, "HISS": 31, "r²SCAN": 34}, "Huang_Rhys_factor": {"HSE06": 11.0, "DD-r²SCAN": 15.0, "HISS": 18.0, "r²SCAN": 4.8}}, {"charge": 0, "net_spin_μB": 2, "structure_in_HSE06": "One Zn lies on a 4-fold site of Al, with 4 N at 1.97 to 2.07 Å. One Zn lies on a 4-fold site of Al, with 4 N at 1.93 to 2.19 Å. Those two atoms are 3.16 Å apart.", "relaxation_energy_eV": {"HSE06": 0.66, "DD-r²SCAN": 0.82, "HISS": 0.96, "r²SCAN": 0.37}, "phonon_energy_meV": {"HSE06": 43, "DD-r²SCAN": 42, "HISS": 41, "r²SCAN": 39}, "Huang_Rhys_factor": {"HSE06": 13.0, "DD-r²SCAN": 16.0, "HISS": 20.0, "r²SCAN": 6.0}}], "electron_capture": {"reaction": "Zn_Al–Zn_Al(+1) + e⁻ → Zn_Al–Zn_Al(0)", "centre": "attractive", "energy_released_eV": {"HSE06": 5.3, "DD-r²SCAN": 5.91, "HISS": 6.04, "r²SCAN": 4.97}, "barrier_rests_on_an_extended_curve_in": "HSE06, DD-r²SCAN, HISS and r²SCAN", "barrier_on_the_curves_eV": {"HSE06": "over 2.5", "DD-r²SCAN": "over 2.5", "HISS": "over 2.5", "r²SCAN": "over 2.5"}, "Marcus's_barrier_eV": {"HSE06": "over 2.5", "DD-r²SCAN": "over 2.5", "HISS": "over 2.5", "r²SCAN": "over 2.5"}, "emitted_light_eV": {"HSE06": 4.65, "DD-r²SCAN": 5.1, "HISS": 5.08, "r²SCAN": 4.6}, "its_width_at_0_K_eV": {"DD-r²SCAN": 0.5, "HISS": 0.53, "r²SCAN": 0.41}, "absorbed_light_that_frees_the_carrier_eV": {"DD-r²SCAN": 6.53}, "doubts_on_the_cross_section": "In HSE06 the capture releases over three times its relaxation energy, where one vibration gives far too little, and other routes usually take over. An attractive centre often captures much faster through its hydrogen-like states.", "direct_multiphonon_cross_section_at_300_K_cm²": {"HSE06": "under 1e-24", "DD-r²SCAN": "under 1e-24", "HISS": "under 1e-24", "r²SCAN": "under 1e-24"}, "in_HSE06": {"coupling_eV_per_u½Å": 0.011, "coupling_taken_at": "Zn_Al–Zn_Al(0)", "Sommerfeld_factor_at_300_K": 11.0}}, "hole_capture": {"reaction": "Zn_Al–Zn_Al(0) + h⁺ → Zn_Al–Zn_Al(+1)", "centre": "neutral", "energy_released_eV": {"HSE06": 0.29, "DD-r²SCAN": 0.73, "HISS": 0.57, "r²SCAN": -0.06}, "barrier_rests_on_an_extended_curve_in": "DD-r²SCAN", "barrier_on_the_curves_eV": {"HSE06": 0.03, "DD-r²SCAN": 0.01, "HISS": 0.01}, "Marcus's_barrier_eV": {"HSE06": 0.04, "DD-r²SCAN": 0.0, "HISS": 0.02, "r²SCAN": 0.12}, "emitted_light_eV": {"DD-r²SCAN": 0.12}, "absorbed_light_that_frees_the_carrier_eV": {"HSE06": 0.95, "DD-r²SCAN": 1.55, "HISS": 1.53, "r²SCAN": 0.31}, "doubts_on_the_cross_section": "The coupling was taken at a minimum beyond the stretch over which the curves follow one orbital, so it may be another orbital's. A value over 2.7e-14 cm² passes what s-wave scattering allows at 300 K, so it only shows that the capture is very fast.", "direct_multiphonon_cross_section_at_300_K_cm²": {"HSE06": 1.4e-14, "DD-r²SCAN": 4e-14, "HISS": 5e-14, "r²SCAN": 1.1e-16}, "its_range_among_the_hybrids_in_decades": 0.6, "in_HSE06": {"coupling_eV_per_u½Å": 0.063, "coupling_taken_at": "Zn_Al–Zn_Al(+1)", "Sommerfeld_factor_at_300_K": 1.0, "coefficient_at_300_K_cm³_per_s": 1.3e-07, "cross_section_cm²": {"150 K": 2.1e-14, "450 K": 1.1e-14}, "its_activation_energy_near_300_K_eV": -0.02}}, "agreement_between_methods": {"the_level_lies": {"in the gap's lower half": "HSE06, DD-r²SCAN and HISS", "outside the gap": "r²SCAN"}, "the_lower_barrier_on_the_curves_is": {"the hole's": "HSE06, DD-r²SCAN, HISS and r²SCAN"}, "the_electron's_capture_is": {"inverted": "HSE06, DD-r²SCAN, HISS and r²SCAN"}, "the_hole's_capture_is": {"not inverted": "HSE06, HISS and r²SCAN", "inverted": "DD-r²SCAN"}, "range_of_λ_among_the_hybrids_as_percent_of_its_mean": 34}, "atoms_in_HSE06": {"orbital_that_takes_the_carrier": "By Löwdin's projections at x = 0.5 and one k-point, which can make like atoms differ, it has 45% on N6 (mostly p), 11% on N3 (mostly p), 6% on N1 (mostly p) and 6% on Zn1 (mostly d), and 5% on the half of the atoms that is furthest from the defect.", "bonds_and_near_distances_that_change_most_Å_from_+1_to_0": ["N6–Zn1 2.169 → 1.992", "N5–Zn1 1.990 → 2.074", "N6–Al3 1.891 → 1.835", "N6–Al1 1.913 → 1.858", "N1–Zn1 1.922 → 1.972", "Al2–N6 1.906 → 1.858"], "columns": "atom | place at x = 0, in Å from the defect's middle | move to x = 1, in Å | moments at x = 0 and 1, in μB | Bader charges likewise", "nearest_atoms": ["Zn1 | 1.57 0.00 0.00 | 0.03 -0.01 0.16 | 0.14 0.07 | 1.13 1.12", "Zn2 | -1.57 0.00 0.00 | 0.02 -0.01 0.00 | 0.14 0.13 | 1.13 1.13", "N1 | 1.55 1.86 -0.50 | 0.00 -0.01 -0.03 | 0.06 0.01 | -2.24 -2.30", "N2 | -1.55 1.86 -0.50 | 0.00 0.00 0.00 | 0.06 0.06 | -2.24 -2.25", "N3 | 3.17 -1.03 -0.49 | 0.00 0.00 -0.04 | 0.20 0.11 | -2.13 -2.22", "N4 | -3.18 -1.03 -0.49 | 0.00 0.01 0.00 | 0.20 0.16 | -2.13 -2.18", "N5 | 0.00 -1.10 -0.52 | -0.01 0.00 -0.04 | 0.48 0.51 | -1.73 -1.72", "N6 | 1.56 -0.07 2.17 | -0.01 0.00 -0.02 | 0.51 0.01 | -1.88 -2.31", "N7 | -1.56 -0.07 2.17 | 0.00 0.00 0.02 | 0.51 0.52 | -1.88 -1.87", "Al1 | 1.56 1.79 2.60 | 0.00 -0.06 0.02 | 0.02 0.00 | 2.48 2.48", "Al2 | 3.17 -1.01 2.60 | -0.06 0.03 0.01 | 0.02 0.00 | 2.48 2.48", "Al3 | 0.00 -1.04 2.62 | 0.05 0.03 0.01 | 0.04 0.02 | 2.48 2.48"]}, "curves_in_HSE06": {"columns": "x | Q in u½Å | the cell's energy in eV above its own minimum, of Zn_Al–Zn_Al(+1) | of Zn_Al–Zn_Al(0). Brackets mark a point that the curve leaves out, as one charge's electrons are changing their state there or before it, and a dash one that wasn't obtained.", "points": ["-2.84 | -4.43 | 2.592 | –", "-2.07 | -3.23 | 1.395 | –", "-1.35 | -2.10 | 0.598 | –", "-0.65 | -1.02 | 0.140 | (0.649)", "0.00 | 0.00 | 0.000 | (0.458)", "0.25 | 0.39 | 0.021 | 0.273", "0.50 | 0.78 | 0.082 | 0.125", "0.75 | 1.17 | 0.182 | 0.032", "1.00 | 1.56 | 0.319 | 0.000", "1.53 | 2.38 | (0.576) | 0.154", "2.03 | 3.16 | – | 0.622", "2.51 | 3.91 | – | 1.426", "2.99 | 4.65 | – | 2.634"]}, "host_crystal": {"primitive_cell_Å": ["3.1071 0.0000 0.0000", "-1.5536 2.6908 0.0000", "0.0000 0.0000 4.9789"], "supercell_matrix": [[-4, 0, 0], [1, -2, 2], [2, 5, 0]], "nearest_image_Å": 12.4, "means_over_directions_in_r²SCAN": {"optical_permittivity": 4.24, "static_permittivity": 8.23, "mean_longitudinal_optical_phonon_meV": 113}, "masses_of_one_band_and_valley_in_HSE06": {"electron": {"density_of_states": 0.3, "harmonic_mean": 0.3}, "hole": {"density_of_states": 1.6, "harmonic_mean": 0.64}}}, "notes_on_the_results": {"notes_with_values_in_HSE06_unless_they_name_another_method": ["In the search for starts Zn_Al–Zn_Al(+1) had another spin within 0.1 eV, so its spin is undecided.", "In HSE06 the carrier changes its orbital on the defect between the minima. The curves keep to one orbital, so barriers beyond that change are less sure.", "In r²SCAN the level lies outside the gap, so one of the two charges would give up its carrier to a band."]}, "run_times": ["HSE06 relaxation and search for lower electronic states in our DFT code, 3 runs (160 atoms): 27 to 31 s each on one H100.", "HSE06 in our DFT code: both charges' relaxations, the points of both curves, and the searches for lower electronic states (160 atoms): 183 s on one H100.", "HSE06 relaxation of the perfect supercell, and band edges in the primitive cell, in our DFT code (160 atoms): 16 s on one H200.", "HSE06 electron–phonon couplings with the band edges in our DFT code (160 atoms): 105 s on one H100.", "DD-r²SCAN in our DFT code: both charges' relaxations, the points of both curves, and the searches for lower electronic states (160 atoms): 201 s on one H100.", "DD-r²SCAN relaxation of the perfect supercell, and band edges in the primitive cell, in our DFT code (160 atoms): 17 s on one H200.", "HISS in our DFT code: both charges' relaxations, the points of both curves, and the searches for lower electronic states (160 atoms): 224 s on one H100.", "HISS relaxation of the perfect supercell, and band edges in the primitive cell, in our DFT code (160 atoms): 34 s on one H200.", "r²SCAN in our DFT code: both charges' relaxations, the points of both curves, and the searches for lower electronic states (160 atoms): 492 s on 32 vCPUs (Intel Xeon 6975P-C).", "r²SCAN relaxation of the perfect supercell, and band edges in the primitive cell, in our DFT code (160 atoms): 12 s on one H200."]}